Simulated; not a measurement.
{"formula": "PuOF", "space_group": "P4/nmm", "property": "Raman spectrum", "method": {"name": "harmonic modes at Γ, from force constants by displacements in r²SCAN", "program": "The DFT code, with our own scripts for the modes and their symmetries", "known_error": "In our tests on 11 magnets with a gap, ten of them with a U, half of 62 measured Raman lines were met within 1.2%, and nine in ten within 3.8%."}, "notes": ["Only a few kinds of bond are examined in naming a mode's motion, so it may also stretch others.", "The magnetic order has less symmetry than the atoms, and the modes are averaged over its domains, so any splitting that it causes is left out.", "Scattering by magnons is left out.", "The vibrations are calculated without spin–orbit coupling, which can shift them with such heavy atoms.", "We haven't tested the vibrations of any compound of Np, Pu, Am or Cm against measurement.", "The remaining notes are on the crystal's structure and ground state.", "A partly filled 5f shell has several states in r²SCAN, and a calculation can end in one that is up to 0.1 eV per atom above the lowest, with another gap and another ranking of the magnetic orders.", "r²SCAN puts the filled 5f levels of plutonium too high and the empty ones too low, so the real gap may be much wider than r²SCAN's, as it was by 1.5 to 2 eV in our tests of three dioxides.", "r²SCAN can choose the wrong magnetic order, or give one to a crystal that really has none."], "caution": "Some of these results are doubtful; see the notes after them.", "values": {"lines_allowed_by_symmetry": 6, "strongest_line_cm-1": null, "strongest_line_percent_of_area": null, "strongest_line_efficiency_1e-9_per_cm_per_sr": null, "total_efficiency_1e-9_per_cm_per_sr": null, "lines": [{"frequency_cm-1": 100, "symmetry": "Eg", "kinetic_energy_and_motion": "Pu 100%"}, {"frequency_cm-1": 168, "symmetry": "A1g", "kinetic_energy_and_motion": "Pu 100%"}, {"frequency_cm-1": 192, "symmetry": "B1g", "kinetic_energy_and_motion": "F 84%, O 16%"}, {"frequency_cm-1": 271, "symmetry": "Eg", "kinetic_energy_and_motion": "F 100%"}, {"frequency_cm-1": 372, "symmetry": "B1g", "kinetic_energy_and_motion": "O 84%, F 16%; stretches Pu–O"}, {"frequency_cm-1": 443, "symmetry": "Eg", "kinetic_energy_and_motion": "O 99%; stretches Pu–O"}], "optical_modes_by_where_symmetry_allows_them": {"Raman": "A1g + 2B1g + 3Eg", "infrared": "2A2u + 2Eu"}}, "structure": {"origin_choice": 2, "cell": {"a": 3.975, "c": 5.724}, "sites": [["Pu", "2c", 0.25, 0.25, 0.2158], ["O", "2a", 0.75, 0.25, 0], ["F", "2b", 0.75, 0.25, 0.5]], "relaxed_in": "r²SCAN", "starting_structure": "a calculated one from the Materials Project"}, "ground_state": {"method": "r²SCAN", "program": "dft", "energy_above_hull_meV_per_atom": 0, "magnetic_order": "antiferromagnetic"}, "notes_on_the_results": {"notes": ["The lines' areas aren't calculated. The DFT code gives a magnet's only in a GGA, and in PBEsol without a U this one has no gap, or almost none.", "Its harmonic spectrum, by frozen waves, isn't settled, since shifts of the atoms by about 0.003 Å changed the energy or the moments by more than harmonic forces allow. So its stability isn't known, and the same may have spoilt the numbers here.", "The remaining notes are on the crystal's structure and ground state.", "The ground state's moments on plutonium are the spins alone, without the orbital moments that spin–orbit coupling brings. The real moments on plutonium, and their order, may be quite different, or they may vanish.", "A distortion to a lower symmetry strains the crystal by up to 1.7% and shifts atoms by up to 0.05 Å, which is averaged out in the structure that is given."]}, "run_times": {"this_property": ["r²SCAN finite-difference Γ-point phonons with their ground state (6 atoms, 420 k-points, spin-polarised): 8.4 min on 16 vCPUs (AMD EPYC).", "PBEsol single point (6 atoms, 96 k-points, spin-polarised): 22 s on 4 vCPUs (Intel Xeon).", "Together these used 2.3 vCPU-hours."]}}